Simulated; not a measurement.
{"formula": "CsRb4CuO2Se", "space_group": "P4/mmm", "property": "refractive index and optical absorption", "method": {"name": "r²SCAN+rVV10 by independent particles, moved to HSE06's gap, without excitons, local fields, phonons or spin–orbit coupling", "program": "dft", "known_error": "In our tests on 54 crystals with direct gaps over 1.2 eV, it missed the refractive index measured below the gap by 3% on average, while Abbe numbers were about a quarter too high, and absorption near the edge was often only half the measured."}, "notes": ["The onsets share the error of HSE06's gap. In our tests on 80 compounds of Cu or Ag, HSE06 missed the measured gap by 0.35 eV on average, and was usually too narrow.", "The remaining notes are on the crystal's structure and ground state.", "r²SCAN binds monovalent Cu in oxides too weakly against divalent Cu and the metal, by about 0.1 eV for each Cu atom in our test against measurement. So it makes Cu₂O unstable against CuO and Cu, though the real one is stable.", "r²SCAN+rVV10 puts Cu's and Ag's filled d levels too high, so such a compound's gap is typically 0.6 to 1.1 eV too narrow, and can close."], "caution": "Some of these results are doubtful; see the notes after them.", "structure": {"cell": {"a": 5.523, "c": 9.311}, "sites": [["Cs", "1a", 0, 0, 0], ["Rb", "4i", 0, 0.5, 0.2612], ["Cu", "1b", 0, 0, 0.5], ["O", "2g", 0, 0, 0.309], ["Se", "1c", 0.5, 0.5, 0]], "relaxed_in": "r²SCAN+rVV10", "starting_structure": "a calculated one from the Open Quantum Materials Database"}, "values": {"refractive_index_at_long_wavelengths": 1.79, "electronic_permittivity": 3.2, "refractive_index_at_589_nm": 1.86, "refractive_index_at_589_nm_by_polarisation": {"across c": 1.84, "along c": 1.89}, "birefringence_at_long_wavelengths": 0.032, "birefringence_at_589_nm": 0.044, "abbe_number": null, "onset_of_direct_absorption_at_1_per_μm_eV": 2.79, "onset_above_band_gap_eV": 0.52, "onset_of_direct_absorption_at_10_per_μm_eV": 3.9, "direct_absorption_at_589_nm_per_μm": 0, "efficiency_of_an_ideal_solar_cell_0.5_μm_thick_by_direct_absorption_percent": 4.1}, "ground_state": {"method": "r²SCAN+rVV10", "program": "dft", "energy_above_hull_meV_per_atom": 5, "magnetic_order": "none"}, "notes_on_the_results": {"notes": ["Every transition is moved up by 1.19 eV, which makes the least direct gap 2.29 eV, as in HSE06. The band gap in HSE06 is 2.27 eV, and without phonons nothing is absorbed between the two.", "The transition across r²SCAN+rVV10's least direct gap, at Γ, is forbidden or nearly so: its Kane energy 2|p|²/m is under 0.01 eV. The first transition at that point whose mean Kane energy is 1 eV or more lies 1.73 eV higher.", "Direct absorption that is under 1 per μm, but can still matter in a thick piece, begins at the least direct gap of 2.29 eV.", "Some polarisation reaches 1 per μm at 2.73 eV, and each has done so by 3.53 eV. But they don't all reach it at once until 3.88 eV. By axis, it is first reached at 3.53 eV across c and 2.73 eV along c.", "Up to 9 eV, the mean ε₂, smoothed by 0.1 eV, has peaks of 0.19 at 2.9 eV, 3.2 at 4.2 eV, 4.5 at 6.7 eV and 1.8 at 8.6 eV.", "The mean index rises by 0.0676 from 656 to 486 nm, for an Abbe number of 12.7, which doesn't count, since the crystal absorbs at or near those wavelengths.", "Sunlight (AM1.5G) offers 9.4 mA/cm² above the band gap of 2.27 eV, of which a film 500 nm thick on a mirror, with no reflection at its front, absorbs 2.3. With only the radiative loss of a perfect absorber with that gap, a film's efficiency would be 4.1%. That is as uncertain as the absorption near the edge.", "The shift exceeds the gap that it corrects, so the strength of the absorption near the edge is uncertain."]}, "run_times": {"this_property": ["HSE06 single point with band energies (9 atoms, 75 k-points, bands at 6 k-points): 17 s on 16 vCPUs (AMD EPYC).", "r²SCAN+rVV10 single point with independent-particle optics (9 atoms, 75 k-points, 96 bands, k·p interpolation between the k-points): 30 s on 4 vCPUs (Intel Xeon).", "r²SCAN+rVV10 single point with independent-particle optics (9 atoms, 75 k-points, 1 k-point for the optics, 16 empty bands): 29 s on 4 vCPUs (Intel Xeon).", "Together these used 8.5 vCPU-minutes."]}}